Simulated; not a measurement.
{"fragment": "SiH3SiH2SiH2", "formula": "Si3H7", "covered_by": "Ta*, 27 in the cell, or 17.7 a nm²", "face": "TaSi₂(10-12)", "about": "Part of a network of reactions for the thermal atomic layer deposition of TaSi2 on itself. The slab was cut from the crystal at rev-vdW-DF2's lattice (a = 4.800, c = 6.586 Å), and is 7.6 Å thick, with its lowest 52% of atoms held and Si outermost. In rev-vdW-DF2 it had the lowest surface energy of 24 endings of 6 low-index faces that aren't polar, each in its smallest cell, at chemical potentials midway between those of the film's equilibria with its two neighbouring solids. In rev-vdW-DF2's tests of this slab with Cl, CO and an adatom, a finer k-mesh than the energies' moved an energy of adsorption by up to 0.009 eV (0.6%), a wider cell (where the site was the same) by 0.01 eV (0.7%), and more held layers by 0.06 eV (3.8%), where the percentages are of those energies' mean size.", "method": "Plane-wave PAW DFT in our DFT code. rev-vdW-DF2 made the structures and vibrations, from starts that learned potentials proposed, and r²SCAN+rVV10, optB88-vdW and RPBE are single points on those structures. optB88-vdW is close kin to rev-vdW-DF2, so their agreement shows little. RPBE has no dispersion, so it binds large fragments too weakly, to the slab and to each other. A star marks what is adsorbed. Energies are electronic, with no zero-point energy unless they say so. PET-MAD ran with D3 dispersion. The slab is Ta27Si60, with its lowest 45 atoms held, in a cell of 1.53 nm² by 30 Å, with a dipole correction. Its k-mesh is 2×2 shifted for structures and 3×3 shifted for energies, which are extrapolated from a Gaussian smearing of 0.2 eV. Each energy had a search for lower electronic states. rev-vdW-DF2's also tested for a magnet, and the other methods have spin only where it found one. In a bond or a structure the slab's atoms are marked (s) and the layer's (l), and z is from the slab's highest atom under the layer alone. Atoms count as bonded within 1.22 times the sum of their covalent radii plus 0.1 Å, and hollows of different stacking aren't told apart. Wavenumbers are with the slab held still, so by the reduced mass the stretch of a bond to one of its atoms is too low, by up to about half where that atom is much the lighter. The layer is held still too, so the stretch of a heavy atom's bond to one of its light atoms can be several times too low. The layer serves as the surface. Its atoms stay near their places in the lowest arrangement found in which all touch the slab, and none of the slab's moves by over about 1.8 Å. Each energy is taken against that layer alone. Whatever the equation names is added to the whole layer. Whether such a layer would form, or last at a process's temperature, isn't tested here.", "the_layer_alone_in_rev-vdW-DF2": {"copies_by_their_bonds": {"Ta to 1 Si": 9, "Ta to 3 Si and 1 Ta": 4, "Ta to 3 Si and 2 Ta": 3, "Ta to 2 Si and 1 Ta": 3, "Ta to 4 Si and 3 Ta": 3, "Ta to 5 Si and 2 Ta": 3, "Ta to 2 Si": 2}, "contacts_of_bonding_length_between_copies": {"Ta–Ta": 88}, "it_rebuilds_the_face": "It moves atoms of the slab by up to about 1.7 Å."}, "known_errors": ["Against 9 binding energies of H, O and small molecules on Ru, Rh and Ir, derived from measurements, the mean absolute error was 0.33 eV (29% of the mean size) in rev-vdW-DF2, 0.49 (43%) in r²SCAN+rVV10, 0.33 (29%) in optB88-vdW and 0.29 (25%) in RPBE. In rev-vdW-DF2, all of them were too strong. RPBE's error is mostly that of NH₃ and two alkanes, which it binds too weakly or not at all. In rev-vdW-DF2, 7 differences between them of over 0.2 eV (0.61 on average) were 25% off, and 100% had the right sign. So rev-vdW-DF2 missed our pass mark (0.2 eV and 25%, with differences under 50% off and 85% right in sign). Trends between faces are barely tested. No measured case had a halogen, a precursor or a large ligand, or was on Mo or a compound.", "That check is of clean faces. Among spectators only two values were checked, water's binding among O on Ru and CO's barrier to burning among O on Rh (with 0.44 of a layer, against the measured 0.5), and the mean absolute error was 0.18 eV (20% of the mean size) in rev-vdW-DF2, 0.33 (37%) in r²SCAN+rVV10, 0.18 (21%) in optB88-vdW and 0.27 (30%) in RPBE. These are too few for a pass.", "A lower arrangement may exist. A fragment that is no step's reactant has seldom had such a start.", "Of 161 random states and tops on covered faces, a search twice as long from another seed found one lower by over 0.1 eV for 29 (18%), by 1.12 eV at most, and only a higher one for 25. It found one for 1 of the 2 that had none.", "In 14 random cases with no spin in the narrower cells, VASP's r²SCAN+rVV10 gave the saddles' heights over their two ends within 0.008 eV of this program's on average (1.0% of their mean size), and 0.04 eV at worst."], "search": "The learned potential PET-MAD relaxed 112 starts, and then 64 changes to the lowest. Another learned potential relaxed the lowest again, with more starts. DFT relaxed 5 of the proposed structures.", "reaction": "3 SiH4(g) → SiH3SiH2SiH2* + 2.5 H2(g)", "its_energy_eV": {"covered": {"r²SCAN+rVV10": -3.28, "optB88-vdW": -2.67, "RPBE": -1.85, "signs": "agree"}}, "in_rev-vdW-DF2": {"bonded": "Si to 4 Ta; H to 2 Ta (×2); H to 1 Ta", "bonds_to_the_slab_Å": {"Si1–Ta(l)": [2.59, 2.66, 2.68, 3.09], "H2–Ta(l)": [1.95, 2.07], "H3–Ta(l)": [2.04, 2.13], "H10–Ta(l)": [2.08]}, "own_bonds_Å": {"Si1–H3": 1.8, "Si1–Si4": 2.35, "Si4–H5": 1.5, "Si4–H6": 1.5, "Si4–Si7": 2.38, "Si7–H8": 1.49, "Si7–H9": 1.5, "Si7–H10": 1.54}, "bader_charge_e": -1.18, "bader_charges_e": {"Si1": -0.02, "Si4": 1.38, "Si7": 1.79}, "work_function_eV": {"the_layer_alone": 4.36, "with_it": 4.22}, "wavenumbers_cm-1": "50 73 77 98 162 190 230 237 361 392 430 450 462 513 595 626 642 743 860 870 885 940 943 1102 1260 1903 2110 2129 2135 2168", "structure_Å": "Si1 0.00 0.00 3.81; H2 0.29 1.80 3.09; H3 1.79 0.07 3.74; Si4 -0.94 1.29 5.54; H5 -0.30 2.62 5.79; H6 -1.12 0.58 6.85; Si7 -3.15 1.63 4.73; H8 -3.82 0.34 4.43; H9 -3.99 2.45 5.66; H10 -3.10 2.48 3.44; Ta(l) -1.07 -1.71 2.20; Ta(l) 1.69 -1.18 2.13; Ta(l) 2.18 1.57 2.27; Ta(l) -0.30 1.08 1.38; Ta(l) -3.95 2.34 1.54"}, "notes": ["So that value says nothing of the layer's effect, and isn't given."], "doubts": ["Some of these results are doubtful; see the notes after them."], "notes_on_the_results": {"doubts": ["SiH3SiH2SiH2* is 0.46 eV higher in rev-vdW-DF2 in the lowest pose found with no bond past the usual limit.", "In rev-vdW-DF2 1 of 5 starts of SiH3SiH2SiH2* didn't stay as they were. The lowest of those became SiH2SiH2SiH2* + H*, 2.40 eV below the given state, which may be short-lived."]}, "run_times": ["a search for a fragment's layers with the learned potential PET-MAD (117 atoms): 2,686 s on 16 vCPUs (AMD EPYC).", "anneals by molecular dynamics, and relaxations with a learned potential, and not DFT (114 atoms): 105 s on one shared H100.", "relaxations with a learned potential, and not DFT, 2 runs (114 to 124 atoms): 2 to 21 s each on one shared H100.", "rev-vdW-DF2 relaxation of a slab in our DFT code, 10 runs (114 to 124 atoms): 230 to 1,779 s each on 16 vCPUs (AMD EPYC, Intel Xeon).", "rev-vdW-DF2 single point on a slab in our DFT code, with a search for lower electronic states, 2 runs (114 atoms): 63 to 702 s each on 16 vCPUs (AMD EPYC).", "a search for a fragment's poses with the learned potential PET-MAD (124 atoms): 2,335 s on 16 vCPUs (Intel Xeon).", "a run of our DFT code that needed more memory, 2 runs (114 to 124 atoms): 179 to 267 s each on 16 vCPUs (AMD EPYC, Intel Xeon).", "rev-vdW-DF2 single point on a slab in our DFT code, with a search for lower electronic states, 2 runs (114 to 124 atoms): 355 to 373 s each on 32 vCPUs (AMD EPYC).", "r²SCAN+rVV10 single point on a slab in our DFT code, with a search for lower electronic states, 2 runs (114 to 124 atoms): 450 to 875 s each on 16 vCPUs (AMD EPYC, Intel Xeon).", "optB88-vdW single point on a slab in our DFT code, with a search for lower electronic states, 2 runs (114 to 124 atoms): 254 to 319 s each on 16 vCPUs (Intel Xeon).", "RPBE single point on a slab in our DFT code, with a search for lower electronic states, 2 runs (114 to 124 atoms): 110 to 130 s each on 16 vCPUs (AMD EPYC).", "rev-vdW-DF2 force constants of an adsorbate by finite differences in our DFT code, 2 runs (124 atoms): 1,416 to 3,333 s each on 16 vCPUs (Intel Xeon)."]}